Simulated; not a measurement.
{"compound": "Hf(mmp)2(OtBu)2", "formula": "C18H40HfO6", "g_per_mol": 531.0, "ligands_with_charges_guessed_from_their_bond_lengths": {"mmp": "COCC(C)(C)[O-], bound by 2 O", "OtBu": "CC(C)(C)[O-], bound by 1 O"}, "crystal": "The start is a measured structure (at 150 K, Williams et al., 2002, doi:10.1039/b109994a; COD 7204314). Some of its sites were disordered, and only one of each was kept. As it's used here, it's in P2_12_12_1 and is made of molecules, with 4 C18H40HfO6 in a primitive cell.", "method": "Plane-wave PAW DFT in VASP 6.6.1, at 520 eV, without spin–orbit coupling. rev-vdW-DF2 relaxed the crystal, with its cell and in its starting symmetry unless a mode at Γ proved clearly unstable, and the free molecule. r²SCAN-D4, r²SCAN+rVV10 and, in all but the dearest crystals, PBE0-D4 are single points on those structures. The compound is taken to stay this crystal and to evaporate whole: melting, other crystal forms, the loss of a ligand and decomposition weren't calculated, so a value doesn't show that it can be sublimed. Each molecule is in a cube that keeps it over 9 Å from its images, with a dipole correction. The crystal's k-mesh is 2×2×1 for its energies, in a primitive cell of 9.9×10.7×21.4 Å, and repeats over at least 10.5 Å for its relaxation. PBE0's exact exchange is cut off at 7 Å in both phases. No larger or smaller molecule was tried in the vapour. Its vibrations weren't calculated, so it has no vapour pressure, and the crystal's stability is untested.", "known_errors": ["In a check against measurements, rev-vdW-DF2 met our marks for enthalpies and temperatures, but missed our mark for changes between like compounds. They're mostly halides, carbonyls, cyclopentadienyls and β-diketonates, with no amide or alkoxide. Some vibrations, single points and gases' shapes were redone after its first scores.", "On 69 measured crystals the enthalpy's mean error was 13% in rev-vdW-DF2, 13% in r²SCAN-D4, 19% in r²SCAN+rVV10 and 11% in PBE0-D4, with biases of +8%, +3%, +17% and +3%. Part of that is the measurements', as two of one compound differ by 13% on average, in the 39 that have several. In rev-vdW-DF2 the change between 92 like pairs was off by 14 kJ/mol (81% of its mean size), with the right sign in 40 of the 53 changes of 10 kJ/mol or more.", "On 29, the kelvins at which a measured pressure is reached were off by 8%, 12%, 8% and 12%, in that order of methods, and the pressures by a mean 1.0, 1.6, 1.0 and 1.7 powers of ten. For the 16 metal-organics, hypothetical packings included, log10 of the calculated pressure over the measured one averaged +1.2, +1.9, +0.1 and +2.4, and 9 M(acac)3's entropies of sublimation were 12 to 20% too high, which r²SCAN+rVV10's high enthalpies offset.", "Hypothetical packings were off by 24% in 25 enthalpies and 15% in 6 temperatures, in rev-vdW-DF2. The worst temperature, ZrBr4's, was off by -44%.", "A second DFT program, our DFT code, repeated 44 early crystals' static energies on the same structures. It differed by a mean 1.5% in r²SCAN+rVV10, but was always lower in rev-vdW-DF2: by 4 to 7% for compounds with carbon, and by up to 18% for halides.", "In small crystals, 680 eV (six tested) or finer grids (five) moved the static energies by 0.6% at most. Another 3 Å on the least vacuum and the mesh's least repeat (eleven) moved them by up to 0.3%, or 2% in SbI3. A larger cell for the vibrations moved six crystals' entropies by up to 1.6%, and their lowest optical modes by up to 7%, but in 39 whose first cell had forces of over 0.04 eV/Å it moved the entropy by up to 6%, and in 17 of those a low mode by 10 to 58%. ", "For a random 30 early molecules of over 35 atoms, a longer search of the gas's shapes, from another seed, gained at most 0.6 kJ/mol (0.3% of the static energy). "], "spin": {"net_unpaired_electrons": "0", "about": "No other spin of the crystal's own molecule was calculated."}, "sublimation": [{"change": "Hf(mmp)2(OtBu)2, crystal → Hf(mmp)2(OtBu)2, gas", "static_energy_kJ_per_mol": {"rev-vdW-DF2": 130.7, "r²SCAN-D4": 112.9, "r²SCAN+rVV10": 135.4, "PBE0-D4": 105.1, "range": "30.3 kJ/mol, 25% of their mean size"}, "enthalpy_at_298_K_kJ_per_mol_guessed_as_2RT_less": {"rev-vdW-DF2": 125.7, "r²SCAN-D4": 108.0, "r²SCAN+rVV10": 130.4, "PBE0-D4": 100.1, "range": "30.3 kJ/mol, 26% of their mean size"}}], "parts_of_the_first_static_energy_kJ_per_mol": {"parting_the_rigid_molecules_in_rev-vdW-DF2": 141.0, "their_relaxing_in_the_gas_in_rev-vdW-DF2": -10.3, "the_D4_term_of_r²SCAN-D4": 77.2, "the_D4_term_of_PBE0-D4": 121.1}, "in_rev-vdW-DF2": {"mean_bonds_Å": {"measured": {"Hf–O": 2.106}, "relaxed_crystal": {"Hf–O": 2.12}, "gas": {"Hf–O": 2.116}}, "crystal": {"density_g_per_cm3": 1.56, "short_contacts_between_molecules_Å": {"H···H": 2.19, "C···H": 2.82, "O···H": 2.65}, "space_group": "P2_12_12_1", "hall_symbol": "P 2ac 2ab", "cell_Å_and_degrees": [9.866, 10.701, 21.418, 90.0, 90.0, 90.0], "fractional_sites": "Hf 0.6132 0.3767 0.1335; O 0.7078 0.4273 0.2093; O 0.7015 0.4816 0.0714; O 0.4350 0.4626 0.1505; O 0.6949 0.2100 0.1099; O 0.4544 0.3222 0.0534; O 0.5182 0.2194 0.1996; C 0.4913 0.2697 0.9937; C 0.4636 0.2515 0.2599; C 0.9092 0.3390 0.2545; C 0.7732 0.5026 0.3102; C 0.9056 0.5584 0.2138; C 0.6609 0.7030 0.0653; C 0.8885 0.6120 0.0403; C 0.6921 0.5713 0.9690; C 0.2155 0.3633 0.1413; C 0.2512 0.5891 0.1119; C 0.7965 0.0151 0.1419; C 0.5580 0.0234 0.1000; C 0.3559 0.4212 0.0474; C 0.6148 0.1179 0.2043; C 0.8228 0.4568 0.2465; C 0.7350 0.5907 0.0370; C 0.3150 0.4589 0.1139; C 0.6661 0.0925 0.1380; H 0.5711 0.2011 0.0033; H 0.5311 0.3435 0.9627; H 0.4019 0.2258 0.9718; H 0.4172 0.1680 0.2812; H 0.3882 0.3251 0.2518; H 0.5454 0.2871 0.2902; H 0.8516 0.2670 0.2799; H 0.0021 0.3589 0.2813; H 0.9381 0.3012 0.2085; H 0.7076 0.5851 0.3049; H 0.8593 0.5276 0.3406; H 0.7144 0.4287 0.3336; H 0.9407 0.5242 0.1682; H 0.9947 0.5846 0.2419; H 0.8435 0.6427 0.2064; H 0.5505 0.6876 0.0647; H 0.6834 0.7891 0.0390; H 0.6928 0.7167 0.1141; H 0.9194 0.6360 0.0881; H 0.9196 0.6887 0.0091; H 0.9420 0.5264 0.0259; H 0.7408 0.4867 0.9501; H 0.7215 0.6515 0.9397; H 0.5812 0.5600 0.9654; H 0.2590 0.2687 0.1393; H 0.1183 0.3637 0.1157; H 0.1942 0.3866 0.1904; H 0.2131 0.6145 0.1586; H 0.1655 0.5933 0.0789; H 0.3279 0.6585 0.0979; H 0.8321 0.9913 0.0946; H 0.8764 0.0693 0.1655; H 0.7803 0.9270 0.1677; H 0.5956 0.0068 0.0524; H 0.4645 0.0793 0.0972; H 0.5333 0.9320 0.1209; H 0.2696 0.3873 0.0192; H 0.4041 0.5009 0.0230; H 0.5645 0.0368 0.2262; H 0.6991 0.1487 0.2347"}, "gas": {"Hf(mmp)2(OtBu)2": {"search": "The learned potential OrbMol-v2 relaxed 32 shaken starts, with any groups turned, and no other isomer tried. DFT relaxed the shape that it has in the crystal's start, and the potential's lowest. The second ended lower, by 0.5 kJ/mol.", "ligand_atoms_at_bonding_distance": "Hf has 6 O", "dipole_D": 2.36, "structure_Å": "Hf 0.016 0.001 0.000; O 1.297 -1.286 0.689; O 1.150 1.419 -0.689; O -0.715 0.729 1.735; O -0.631 -0.802 -1.735; O -1.763 1.518 -0.478; O -1.588 -1.701 0.477; C -1.884 2.118 -1.778; C -1.644 -2.310 1.778; C 3.514 -1.243 1.601; C 2.977 -2.489 -0.529; C 2.099 -3.316 1.680; C 3.359 1.617 -1.599; C 1.728 3.524 -1.679; C 2.689 2.797 0.530; C -3.084 0.960 2.179; C -1.401 2.624 3.050; C -1.107 -2.760 -3.050; C -2.961 -1.289 -2.180; C -1.849 2.478 0.595; C -1.569 -2.664 -0.596; C 2.462 -2.074 0.856; C 2.223 2.329 -0.855; C -1.754 1.676 1.901; C -1.561 -1.856 -1.902; H -1.645 1.333 -2.504; H -1.168 2.950 -1.879; H -2.914 2.486 -1.922; H -2.628 -2.788 1.921; H -1.491 -1.504 2.504; H -0.842 -3.059 1.879; H 3.780 -0.352 1.013; H 4.430 -1.828 1.780; H 3.111 -0.911 2.569; H 2.206 -3.070 -1.059; H 3.887 -3.105 -0.449; H 3.206 -1.597 -1.132; H 1.347 -3.920 1.148; H 1.684 -3.014 2.654; H 2.984 -3.947 1.857; H 3.719 0.760 -1.012; H 4.207 2.297 -1.779; H 2.994 1.243 -2.568; H 2.539 4.247 -1.856; H 0.914 4.043 -1.147; H 1.348 3.179 -2.653; H 1.860 3.291 1.060; H 3.527 3.508 0.450; H 3.014 1.935 1.133; H -3.903 1.682 2.331; H -2.991 0.350 3.091; H -3.346 0.298 1.340; H -1.341 2.054 3.989; H -2.156 3.418 3.170; H -0.420 3.087 2.866; H -1.109 -2.187 -3.989; H -0.081 -3.115 -2.866; H -1.771 -3.632 -3.171; H -3.696 -2.095 -2.332; H -2.935 -0.673 -3.092; H -3.294 -0.659 -1.341; H -2.798 3.039 0.509; H -0.997 3.179 0.507; H -2.452 -3.325 -0.510; H -0.646 -3.269 -0.507"}}}, "run_times": ["r²SCAN single point on a molecule, to choose its spin, in VASP (65 atoms): 92 s on 16 vCPUs (AMD EPYC).", "rev-vdW-DF2 relaxation of a crystal and its cell in VASP (260 atoms): 1,864 s on 32 vCPUs (AMD EPYC).", "single points on a crystal, up to r²SCAN+rVV10, in VASP (260 atoms): 695 s on 32 vCPUs (AMD EPYC).", "single points on a crystal, up to PBE0, in VASP (260 atoms): 4,454 s on 32 vCPUs (AMD EPYC).", "rev-vdW-DF2 single point on a molecule in its crystal's shape, in VASP (65 atoms): 182 s on 16 vCPUs (Intel Xeon).", "a search of a molecule's shapes, with the learned potential OrbMol-v2 (65 atoms): 143 s on 8 vCPUs (Intel Xeon).", "rev-vdW-DF2 relaxation of a molecule in VASP, 2 runs (65 atoms): 787 to 1,444 s each on 16 vCPUs (AMD EPYC).", "single points on a molecule, up to r²SCAN+rVV10, in VASP (65 atoms): 692 s on 16 vCPUs (AMD EPYC).", "single points on a molecule, up to PBE0, in VASP (65 atoms): 720 s on 16 vCPUs (Intel Xeon)."]}